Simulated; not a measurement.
{"formula": "K2TlScF6", "space_group": "R-3", "property": "refractive index and optical absorption", "method": {"name": "r²SCAN by independent particles, moved to HSE06's gap, without excitons, local fields, phonons or spin–orbit coupling", "program": "dft", "known_error": "In our tests on 54 crystals with direct gaps over 1.2 eV, it missed the refractive index measured below the gap by 3% on average, while Abbe numbers were about a quarter too high, and absorption near the edge was often only half the measured."}, "notes": ["If p, d or f levels of Tl form a band edge, spin–orbit coupling mixes them, which can shrink the spread between polarisations.", "The onsets share the error of HSE06's gap. In our tests on ten halides of Tl or Pb, HSE06 without spin–orbit coupling missed the measured gap by 0.3 eV on average, either way.", "In our tests on five halides of Tl or Pb, HSE06's gap with the coupling was 0.4 to 1.0 eV narrower than the measured one.", "Coordinates of k are in the reciprocal axes of the conventional cell.", "The remaining notes are on the crystal's structure and ground state.", "The gap of a halide in r²SCAN is typically 25 to 35% too narrow, by our tests.", "With spin–orbit coupling a gap in r²SCAN is usually too narrow, so it needn't be nearer the real one than the gap without."], "caution": "Some of these results are doubtful; see the notes after them.", "structure": {"cell": {"a": 6.513, "c": 15.04}, "sites": [["K", "6c", 0, 0, 0.2678], ["Tl", "3a", 0, 0, 0], ["Sc", "3b", 0, 0, 0.5], ["F", "18f", 0.0254, 0.263, 0.579]], "relaxed_in": "r²SCAN", "starting_structure": "a calculated one from the Alexandria database"}, "values": {"refractive_index_at_long_wavelengths": 1.54, "electronic_permittivity": 2.38, "refractive_index_at_589_nm": 1.56, "birefringence_at_long_wavelengths": 0.002, "birefringence_at_589_nm": 0.003, "abbe_number": 44, "onset_of_direct_absorption_at_1_per_μm_eV": 6.11, "onset_above_band_gap_eV": 0.02, "onset_of_direct_absorption_at_10_per_μm_eV": 6.44, "direct_absorption_at_589_nm_per_μm": 0, "efficiency_of_an_ideal_solar_cell_0.5_μm_thick_by_direct_absorption_percent": 0.0}, "ground_state": {"method": "r²SCAN", "program": "dft", "energy_above_hull_meV_per_atom": 23, "magnetic_order": "none"}, "notes_on_the_results": {"notes": ["Every transition is moved up by 0.80 eV, which makes the least direct gap 6.09 eV, as in HSE06. That is also its band gap, to within 0.02 eV.", "The transition across r²SCAN's least direct gap, at the zone-boundary point k = (0, 0, 1.5), is allowed: its Kane energy 2|p|²/m is 1.55 eV, as a mean over polarisations (0.00 across c and 4.6 along c).", "Some polarisation reaches 1 per μm at 6.09 eV, and at 6.41 eV all of them do, a spread of 0.32 eV. By axis, it is first reached at 6.41 eV across c and 6.09 eV along c.", "Up to 13 eV, the mean ε₂, smoothed by 0.1 eV, has peaks of 2.3 at 6.8 eV, 3.5 at 7.8 eV, 3.8 at 9.3 eV and 1.7 at 12.2 eV.", "Spin–orbit coupling, which is left out, narrows the least direct gap by 0.25 eV, and may move the onsets by as much."]}, "run_times": {"this_property": ["HSE06 single point with band energies (10 atoms, 3×3×3 k-mesh, bands at 3 k-points): 8 s on 16 vCPUs (AMD EPYC).", "r²SCAN single point with independent-particle optics (10 atoms, 98 k-points, 84 bands, k·p interpolation between the k-points): 31 s on 4 vCPUs (Intel Xeon).", "r²SCAN single point with independent-particle optics (10 atoms, 98 k-points, 1 k-point for the optics, 28 empty bands): 13 s on 4 vCPUs (Intel Xeon).", "Together these used 5.1 vCPU-minutes."]}}